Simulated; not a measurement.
{"formula": "Li2GeO3", "space_group": "C2/m", "property": "band gap", "method": {"name": "HSE06, without phonons or spin–orbit coupling, but for the values that name the coupling", "program": "dft"}, "notes": ["Coordinates of k are in the reciprocal axes of the conventional cell."], "values": {"band_gap_eV": 6.42, "gap_type": "indirect", "valence_top_at": "zone-boundary point k = (0, 1, 0)", "conduction_bottom_at": "Γ", "least_direct_gap_eV": 6.62, "least_direct_gap_at": "Γ", "band_gap_with_spin_orbit_eV": 6.42}, "measured": ["Measured on Li2GeO3 (Cmc21): optical gap 6.0 eV.", "Measured on Li2GeO3 (phase not stated): optical gap 6.0 eV (approximate value, photoluminescence)."], "structure": {"cell": {"a": 4.943, "b": 8.543, "c": 5.043, "beta": 109.38}, "sites": [["Li", "2a", 0, 0, 0], ["Li", "2d", 0, 0.5, 0.5], ["Li", "4g", 0, 0.3397, 0], ["Ge", "4h", 0, 0.1674, 0.5], ["O", "4i", 0.2142, 0, 0.7246], ["O", "8j", 0.2442, 0.1802, 0.278]], "relaxed_in": "r²SCAN", "starting_structure": "a calculated one from the Open Quantum Materials Database"}, "ground_state": {"method": "r²SCAN", "program": "dft", "energy_above_hull_meV_per_atom": 0, "band_gap_eV": 5.29, "magnetic_order": "none"}, "notes_on_the_results": {"notes": ["Spin–orbit coupling doesn't change the gap in r²SCAN on this structure, and so is taken not to change HSE06's."], "on_the_method": {"known_error": "In our tests on 19 crystals other than halides to which it gave over 6 eV, HSE06 missed the measured gap, mostly an edge of absorption, by 0.65 eV on average, and was usually too narrow."}}, "run_times": {"this_property": ["HSE06 single point with band energies (12 atoms, 63 k-points, bands at 8 k-points): 9 s on 16 vCPUs (Intel Xeon).", "r²SCAN+SOC single point with band energies (12 atoms, 100 k-points, with a search for the band edges over many further k-points): 8 s on 16 vCPUs (Intel Xeon).", "Together these used 4.5 vCPU-minutes.", "Of these, the runs added for a study of the band edges with spin–orbit coupling (methods run: r²SCAN+SOC) used 2.1 vCPU-minutes.", "A calculation may also rest on runs that weren't added for it."]}}